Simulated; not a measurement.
{"formula": "Si", "crystal": "Si", "space_group": "Fd-3m", "property": "how much a point defect lowers the lattice thermal conductivity", "of": {"defect": "Mo between the atoms", "charge": 0, "unpaired_electrons": 0, "masses_amu": {"Mo": 96.0}, "1e20_per_cm3_as_percent_of_the_atoms": 0.2}, "series": ["Defects between the atoms in Si, at a charge of 0, as scatterers of heat", "Mo between the atoms in Si, at each charge, as a scatterer of heat", "Mo between the atoms in different crystals, at a charge of 0, as a scatterer of heat"], "method": {"programs": "VASP 6.6.1 for the forces, phono3py 4.13 for three-phonon scattering and the Boltzmann equation, FourPhonon 1.3 for four-phonon scattering, and our own scripts for the sum over the three lowest branches, isotope scattering (by Tamura's formula), relaxations, force constants and T-matrix", "steps": ["The defect's spin and starting structure were taken from a separate search of ours in VASP, among several structures. By that search's energies in r²SCAN, set against HSE06's band edges, this is its stable charge for Fermi levels from 0.37 to 1.14 eV above the valence-band top, in a gap of 1.14 eV.", "It was relaxed in r²SCAN in supercells of 64 and 216 sites, and from r²SCAN's structure in HSE06 and in PBEsol in 64, each at that method's own lattice constants. Since one k-point can distort a defect in the small supercell, r²SCAN relaxed it there with 4 symmetric ones, and the force that one alone then leaves was taken out of the other two methods' relaxations. Its distances and stretching constants are given for the large supercell in r²SCAN, and for the small one in the other two.", "In each of those, force constants were calculated for the guest and its first neighbours, and for any far-moved or spin-bearing atoms and their neighbours, by moves of ±0.02 Å, with symmetry used for equivalent atoms. HSE06 and PBEsol take the change from the small supercell to the large one from r²SCAN. Further out, to about 11 Å, the change in the force constants comes from the defect's strain and the pure crystal's third-order constants.", "Each phonon's rate of scattering is the T-matrix's, which holds to all orders for one defect in an endless crystal (after Mingo and others, 2010). It's averaged over the defect's orientations, multiplied by the concentration, and added to the phonon's other rates. A rate that is given for a frequency is a weighted mean over the phonons within about 12% of it, each scaled to it as the fourth power (or within about 20% and as the square, for the pure crystal's). So near a sharp resonance it can be far from the rate at that very frequency. Mass and bonds interfere, so their separate parts don't add up to the whole. A resonance here is a frequency at which one scattering channel's phase shift rises through an odd multiple of π/2, where that channel scatters as strongly as it can. It may be sharp or very broad, and is counted only if the shift goes on by at least 0.1π before it falls back. The shifts are found with the crystal's spectrum smoothed over about 0.2% of its highest frequency, so a resonance that needs a sharper feature of that spectrum, such as a flat band's edge, isn't counted. In 200 tests on coarser grids of frequencies and wavevectors, 96% gave the same result within 3%. In the others the lowest resonance moved by up to 60%, or was found on only one grid.", "The pure crystal was relaxed in each method, at 0 K and with no thermal expansion. HSE06's was relaxed in r²SCAN with the hybrid's change in the forces and stress added, as found in a supercell of 64 atoms.", "Its harmonic force constants come from moving each atom by ±0.02 Å, in r²SCAN in a supercell of 216 atoms. HSE06's and PBEsol's are those, plus the method's own difference from r²SCAN in 64 atoms. Each supercell has one k-point, away from Γ, and a cutoff of 420 eV.", "Its third- and fourth-order constants were fitted to the forces in small, randomly shaken supercells, in r²SCAN and in PBEsol. HSE06 has no fit of its own. It takes r²SCAN's, with the third order multiplied by 1.02, the ratio of the two methods' cubic forces in one shaken supercell.", "The conductivity is the lattice's alone, with three-phonon, four-phonon and natural isotope scattering, and is a mean over directions unless one is named. Relaxation times were summed over a mesh of 29,791 wavevectors, except in the three lowest branches, which our own script summed over 6,000 distinct ones that crowd towards Γ. There the three- and four-phonon rates are interpolated, with the three-phonon ones near Γ calculated on meshes two and four times as fine. For longer waves than were calculated, both are taken to fall as the square of the frequency. What the full solution of the Boltzmann equation adds to the relaxation times' result was taken from a mesh of 9,261 wavevectors, and the tunnelling between branches was added."], "known_error": "This method missed our pass mark against measurements at 300 K. For 11 impurities that give few free carriers, r²SCAN's added thermal resistivity is typically off by a factor of 1.6, either way, where the mark was 1.5. The worst three are off by 2.5 to 3, and the conductivity itself typically by 22%. Of 21 pairs of their samples that differ clearly, 15 are in the right order. A twelfth impurity gave no result. No interstitial is in that check. The change in the force constants is cut off beyond the nearest atoms, in every method alike. Against r²SCAN's own forces for a frozen sound wave, on ten dopants, that put the bonds' part of the scattering off by about 10% in the middle of the acoustic band, and by a typical factor of 1.5 (2.7 at worst) at the lowest frequencies tested, either way. Against published calculations of 12 defects, r²SCAN's added resistivity is within 40% for nine. For three shallow dopants it's about two to four times smaller than theirs, which we haven't explained."}, "results": {"r²SCAN": {"mean_conductivity_at_300_K_W_per_m_K": {"pure": 159, "1e17 per cm³": 158, "1e18 per cm³": 155, "1e19 per cm³": 129, "1e20 per cm³": 64.0, "1e21 per cm³": 19.7}, "defects_per_cm3_that_lower_it_by": {"a tenth": 4.4e+18, "half": 5.9e+19}, "with_1e20_defects_per_cm3": {"fall_at_300_K_percent": 60, "added_thermal_resistivity_at_300_K_m_K_per_kW": 9.3, "conductivity_at_300_K_with_part_of_the_scattering_W_per_m_K": {"the change of the bonds alone, as if the guest had no mass": 99.2}, "other_conductivities_W_per_m_K": {"at 200 K": {"pure": 285, "with_defects": 89.1}, "at 400 K": {"pure": 110, "with_defects": 51.7}, "at 600 K": {"pure": 67.1, "with_defects": 37.9}, "with boundaries that limit free paths to 20 nm, at 300 K": {"pure": 17.9, "with_defects": 11.9}, "with boundaries that limit free paths to 100 nm, at 300 K": {"pure": 46.2, "with_defects": 21.0}, "with boundaries that limit free paths to 1000 nm, at 300 K": {"pure": 95.0, "with_defects": 33.3}}, "below_which_half_of_the_heat_is_carried_by_relaxation_times_at_300_K": {"frequency_THz": {"pure": 3.1}, "free_path_nm": {"pure": 370}}, "mean_scattering_rates_of_phonons_at_300_K_per_ns": {"1 THz": {"by_the_defects": 0.35, "by_their_bonds_alone": 0.027, "in_the_pure_crystal": 0.95}, "1.5 THz": {"by_the_defects": 2.0, "by_their_bonds_alone": 0.16, "in_the_pure_crystal": 2.5}, "2 THz": {"by_the_defects": 7.8, "by_their_bonds_alone": 0.7, "in_the_pure_crystal": 5.5}, "3 THz": {"by_the_defects": 61, "by_their_bonds_alone": 14, "in_the_pure_crystal": 14}, "4 THz": {"by_the_defects": 160, "by_their_bonds_alone": 120, "in_the_pure_crystal": 41}, "6 THz": {"by_the_defects": 190, "by_their_bonds_alone": 140, "in_the_pure_crystal": 53}}}, "lowest_resonance": {"frequency_THz": 6.4}, "the_guest's_neighbours": [{"to": "1 Si", "distance_Å": 2.43, "stretching_constant_eV_per_Å2": 5.9}, {"to": "3 Si", "distance_Å": 2.44, "stretching_constant_eV_per_Å2": 5.9}, {"to": "6 Si", "distance_Å": 2.75, "stretching_constant_eV_per_Å2": 2.8}], "principal_stiffnesses_against_moving_that_atom_alone_eV_per_Å2": {"Mo": [15.9, 15.9, 15.9]}}, "HSE06": {"mean_conductivity_at_300_K_W_per_m_K": {"pure": 167, "1e17 per cm³": 167, "1e18 per cm³": 163, "1e19 per cm³": 134, "1e20 per cm³": 66.4, "1e21 per cm³": 20.4}, "defects_per_cm3_that_lower_it_by": {"a tenth": 4.1e+18, "half": 5.7e+19}, "with_1e20_defects_per_cm3": {"fall_at_300_K_percent": 60, "added_thermal_resistivity_at_300_K_m_K_per_kW": 9.1, "conductivity_at_300_K_with_part_of_the_scattering_W_per_m_K": {"the change of the bonds alone, as if the guest had no mass": 103}, "other_conductivities_W_per_m_K": {"at 200 K": {"pure": 302, "with_defects": 92.5}, "at 400 K": {"pure": 116, "with_defects": 53.8}, "at 600 K": {"pure": 70.9, "with_defects": 39.5}, "with boundaries that limit free paths to 20 nm, at 300 K": {"pure": 18.1, "with_defects": 11.9}, "with boundaries that limit free paths to 100 nm, at 300 K": {"pure": 46.6, "with_defects": 21.1}, "with boundaries that limit free paths to 1000 nm, at 300 K": {"pure": 97.0, "with_defects": 33.5}}, "below_which_half_of_the_heat_is_carried_by_relaxation_times_at_300_K": {"frequency_THz": {"pure": 3.0}, "free_path_nm": {"pure": 440}}, "mean_scattering_rates_of_phonons_at_300_K_per_ns": {"1 THz": {"by_the_defects": 0.35, "by_their_bonds_alone": 0.032, "in_the_pure_crystal": 0.88}, "1.5 THz": {"by_the_defects": 2.1, "by_their_bonds_alone": 0.19, "in_the_pure_crystal": 2.3}, "2 THz": {"by_the_defects": 7.9, "by_their_bonds_alone": 0.82, "in_the_pure_crystal": 5.0}, "3 THz": {"by_the_defects": 65, "by_their_bonds_alone": 18, "in_the_pure_crystal": 13}, "4 THz": {"by_the_defects": 170, "by_their_bonds_alone": 130, "in_the_pure_crystal": 39}, "6 THz": {"by_the_defects": 190, "by_their_bonds_alone": 140, "in_the_pure_crystal": 56}}}, "lowest_resonance": {"frequency_THz": 6.5}, "the_guest's_neighbours": [{"to": "4 Si", "distance_Å": 2.43, "stretching_constant_eV_per_Å2": 5.6}, {"to": "6 Si", "distance_Å": 2.74, "stretching_constant_eV_per_Å2": 3.0}], "principal_stiffnesses_against_moving_that_atom_alone_eV_per_Å2": {"Mo": [16.1, 16.1, 16.1]}}, "PBEsol": {"mean_conductivity_at_300_K_W_per_m_K": {"pure": 127, "1e17 per cm³": 127, "1e18 per cm³": 124, "1e19 per cm³": 105, "1e20 per cm³": 55.6, "1e21 per cm³": 18.0}, "defects_per_cm3_that_lower_it_by": {"a tenth": 4.9e+18, "half": 7e+19}, "with_1e20_defects_per_cm3": {"fall_at_300_K_percent": 56, "added_thermal_resistivity_at_300_K_m_K_per_kW": 10, "conductivity_at_300_K_with_part_of_the_scattering_W_per_m_K": {"the change of the bonds alone, as if the guest had no mass": 83.8}, "other_conductivities_W_per_m_K": {"at 200 K": {"pure": 231, "with_defects": 78.3}, "at 400 K": {"pure": 87.3, "with_defects": 44.3}, "at 600 K": {"pure": 52.9, "with_defects": 31.9}, "with boundaries that limit free paths to 20 nm, at 300 K": {"pure": 15.3, "with_defects": 10.2}, "with boundaries that limit free paths to 100 nm, at 300 K": {"pure": 36.2, "with_defects": 17.6}, "with boundaries that limit free paths to 1000 nm, at 300 K": {"pure": 73.1, "with_defects": 28.3}}, "below_which_half_of_the_heat_is_carried_by_relaxation_times_at_300_K": {"frequency_THz": {"pure": 2.6}, "free_path_nm": {"pure": 540}}, "mean_scattering_rates_of_phonons_at_300_K_per_ns": {"1 THz": {"by_the_defects": 0.43, "by_their_bonds_alone": 0.029, "in_the_pure_crystal": 1.1}, "1.5 THz": {"by_the_defects": 2.6, "by_their_bonds_alone": 0.2, "in_the_pure_crystal": 2.8}, "2 THz": {"by_the_defects": 10, "by_their_bonds_alone": 1.0, "in_the_pure_crystal": 6.3}, "3 THz": {"by_the_defects": 120, "by_their_bonds_alone": 86, "in_the_pure_crystal": 21}, "4 THz": {"by_the_defects": 150, "by_their_bonds_alone": 130, "in_the_pure_crystal": 66}, "6 THz": {"by_the_defects": 210, "by_their_bonds_alone": 160, "in_the_pure_crystal": 84}}}, "lowest_resonance": {"frequency_THz": 6.3}, "the_guest's_neighbours": [{"to": "4 Si", "distance_Å": 2.45, "stretching_constant_eV_per_Å2": 5.8}, {"to": "6 Si", "distance_Å": 2.73, "stretching_constant_eV_per_Å2": 2.7}], "principal_stiffnesses_against_moving_that_atom_alone_eV_per_Å2": {"Mo": [15.1, 15.1, 15.1]}}}, "agreement": "At 300 K, 1e20 of these defects per cm³ lower the mean conductivity by 60% in r²SCAN, 60% in HSE06 and 56% in PBEsol. So the methods agree closely on the added resistivity, whose largest value is 1.11 times the smallest. The lowest resonance is at 6.4 THz in r²SCAN, 6.5 THz in HSE06 and 6.3 THz in PBEsol.", "structure": {"host": {"cell_in_Å": {"r²SCAN": {"a": 5.44}, "HSE06": {"a": 5.432}, "PBEsol": {"a": 5.436}}, "sites_in_r²SCAN": [["Si", "8a", 0.125, 0.125, 0.125]], "origin_choice": 2, "starting_structure": "a measured one from the Crystallography Open Database"}, "the_guest's_place_in_r²SCAN_as_fractions_of_the_cell": [0.874, 0.376, 0.876], "nearby_atoms_in_r²SCAN_in_Å_from_the_guest_with_x_along_a_and_y_in_the_plane_of_a_and_b": [["Mo", 0.0, 0.0, 0.0], ["Si", -1.4, 1.4, 1.4], ["Si", 1.41, -1.41, 1.4], ["Si", 1.41, 1.4, -1.41], ["Si", -1.4, -1.41, -1.41], ["Si", 0.01, -0.01, 2.74], ["Si", 2.75, 0.0, 0.0], ["Si", 0.0, -2.75, 0.0], ["Si", 0.01, 2.75, -0.01], ["Si", 0.0, 0.0, -2.75], ["Si", -2.75, -0.01, -0.01]]}, "notes": {"on all the methods": ["These values are for this defect alone, spread at random, with no clusters or precipitates. The higher concentrations may be far more than the crystal can dissolve.", "Spin–orbit coupling is left out.", "In r²SCAN, the added resistivity at 1e20 per cm³ changes by 2.5% without the finest mesh of wavevectors, by relaxation times.", "In the small supercell, one k-point leaves a force of up to 0.22 eV/Å in r²SCAN on the structure that was relaxed with several. So the defect feels its periodic images strongly there, and the other methods' differences from r²SCAN are less sure.", "The pure crystal's own force constants and scattering rates were calculated once beforehand, in 83 core-hours, which the runs below leave out."]}, "run_times": ["r²SCAN relaxation in VASP, 2 runs (65 to 217 atoms): 237 to 851 s each on 32 vCPUs (AMD EPYC, Intel Xeon).", "r²SCAN relaxation in VASP (65 atoms): 52 s on 16 vCPUs (Intel Xeon).", "r²SCAN force constants in VASP (65 atoms): 510 s on 16 vCPUs (AMD EPYC).", "the change in the force constants, and the supercell's stability, 4 runs: 1 to 2 s each on 4 vCPUs (Intel Xeon).", "r²SCAN force constants in VASP, 3 runs (217 atoms): 833 to 2,601 s each on 32 vCPUs (AMD EPYC, Intel Xeon).", "the T-matrix, and the Boltzmann equation in phono3py, 3 runs: 257 to 398 s each on 16 vCPUs (AMD EPYC, Intel Xeon).", "the scattering's phase shifts, for any resonances, 3 runs: 70 to 83 s each on 16 vCPUs (AMD EPYC, Intel Xeon).", "HSE06 relaxation in VASP (65 atoms): 273 s on 16 vCPUs (AMD EPYC).", "HSE06 force constants in VASP (65 atoms): 1,591 s on 16 vCPUs (Intel Xeon).", "PBEsol relaxation in VASP (65 atoms): 61 s on 16 vCPUs (AMD EPYC).", "PBEsol force constants in VASP (65 atoms): 303 s on 16 vCPUs (Intel Xeon)."]}